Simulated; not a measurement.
{"formula": "TiPt", "space_group": "Pmma", "property": "relaxed structure and ground state", "method": {"name": "SCAN", "program": "VASP 6.6.1", "in_general": "The crystal is relaxed with density functional theory in VASP, a plane-wave PAW code, using SCAN, a meta-GGA functional, with spin. DFT starts from a learned potential's guess (PET-MAD or PET-OMat) where that lies near the starting structure, and from the starting structure too where the guess goes far. A few collinear magnetic orders are tried wherever a moment survives, and the relaxation keeps the starting symmetry unless such an order lowers it. All this is at 0 K, for perfectly ordered crystals, without zero-point energy, spin–orbit coupling, a Hubbard U or long-range dispersion forces. VASP gives the energies, forces and stresses, and our own optimiser moves the atoms and the cell, with the stress corrected for the finite cutoff."}, "structure": {"cell": {"a": 4.572, "b": 2.748, "c": 4.82}, "sites": [["Ti", "2e", 0.25, 0, 0.1982], ["Pt", "2f", 0.25, 0.5, 0.6861]], "relaxed_in": "SCAN", "starting_structure": "a calculated one from the Materials Project", "before_relaxation": {"space_group": "Pmma", "cell": {"a": 4.6, "b": 2.768, "c": 4.85}, "sites": [["Ti", "2e", 0.25, 0, 0.1988], ["Pt", "2f", 0.25, 0.5, 0.6878]]}}, "values": {"volume_Å3_per_atom": 15.14, "density_g_per_cm3": 13.32, "formation_energy_eV_per_atom": -1.196, "band_gap_eV": 0.0, "magnetic_order": "antiferromagnetic", "net_spin_moment_μB_per_formula_unit": 0.0, "largest_atomic_spin_moment_μB": 0.31}, "notes_on_the_results": {"notes": ["Relaxed TiPt: space group Pmma, 4 atoms in the primitive cell, 15.14 Å³ per atom, 13.32 g/cm³", "Neighbours: Ti has 8 Pt (6 at 2.72 and 2 at 2.83 Å) and 4 Ti (2 at 2.75 and 2 at 2.98 Å) [anticuboctahedron]. Pt has 8 Ti (6 at 2.72 and 2 at 2.83 Å) and 4 Pt (2 at 2.75 and 2 at 2.91 Å) [anticuboctahedron].", "Formation energy: −1.196 eV per atom, from ω-Ti (space group P6/mmm, ferrimagnetic in SCAN, unlike the real metal; SCAN puts this form 27 meV per atom lower than hcp Ti) and fcc Pt (space group Fm-3m, ferromagnetic in SCAN, unlike the real metal).", "Magnetism: undecided, since the lowest states are too close to rank with confidence. One has a net moment of 0.3 μB per formula unit, and the results here are for another, which is antiferromagnetic, with no net moment. Spins are parallel out to 2.98 Å, and opposed in all of the Ti–Ti pairs at 3.70 Å and in none at 4.05 Å. The spins form (001) layers 1.9 to 2.9 Å apart, two up and two down. The moments within atomic spheres, whose radii are about 0.4 of each atom's shortest bond and so grow with it, are Ti ±0.31 μB. DFT often gives a metal weak moments that the real one lacks, so these may not be real.", "This is the lowest state found from 13 collinear starts. On the structure relaxed from parallel spins, rougher runs with fewer k-points give the states these energies in meV per Ti, by the share of Ti–Ti pairs that are opposed: this order (none at 2.98 Å, all at 3.70 Å and all at 4.82 Å), −6.0; all at 2.98 Å, none at 3.70 Å and all at 4.82 Å, −4.3; half at 2.98 Å, half at 3.70 Å and all at 4.82 Å, −2.7; all at 2.98 Å, all at 3.70 Å and none at 4.82 Å, −0.6; parallel, 0. With each relaxed and with the full k-points, this state lies 4.2 meV per Ti below parallel spins. The list leaves out further states, from +2.6 up.", "Band gap (SCAN): none, so it is a metal. The density of states at the Fermi level, averaged over about 0.1 eV, is 0.65 per eV per atom."]}, "run_times": {"this_calculation": ["VASP, SCAN single point, 14 runs (light settings): from 88 s (4 atoms, 400 k-points) to 9.2 min (8 atoms, 192 k-points, spin-polarised) on 4 vCPUs, summing to 70 min.", "VASP, SCAN single point, 5 runs (8 atoms, spin-polarised): from 2.3 min (192 k-points, light settings) to 18 min (896 k-points) on 16 vCPUs, summing to 29 min.", "The learned potential PET-OMat, finite-difference Hessian to precondition DFT's relaxation, 4 runs: from 7 s (8 atoms) to 10 s (4 atoms) on 4 vCPUs (AMD EPYC), summing to 35 s.", "VASP, SCAN relaxation, 3 runs (4 atoms, spin-polarised, 4 steps): from 3.5 min (320 k-points) to 13 min (1,792 k-points) on 16 vCPUs, summing to 21 min.", "VASP, SCAN relaxation (8 atoms, 896 k-points, spin-polarised, 4 steps): 20 min on 32 vCPUs (Intel Xeon).", "VASP, SCAN single point with band energies (8 atoms, 896 k-points, bands at 202 k-points, spin-polarised): 23 min on 16 vCPUs (AMD EPYC).", "Together these used 35 vCPU-hours."]}}